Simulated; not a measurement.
{"formula": "CsV2OS2", "space_group": "P4/mmm", "property": "plasma frequency and Fermi velocity", "method": {"name": "r²SCAN", "program": "The DFT code and BoltzTraP2 26.3.1", "known_error": "In our tests on 28 metals, its plasma frequencies missed the measured ones by 13% in the median and were mostly too high, most of all in the magnets Fe and FeSn, at 1.7 and 2.6 times the measured."}, "notes": ["BoltzTraP2 interpolated the bands from 546 irreducible k-points. The sums over the Fermi surface are at 300 K, without spin–orbit coupling. The plasma frequency is Drude's, unscreened. All electrons are taken to have one mean free path λ, which isn't calculated. Correlations that make electrons heavier are left out.", "These are the figures of the magnetic order that is given, and can change much with that order.", "The remaining notes are on the crystal's structure and ground state.", "Without a U, r²SCAN can turn an insulating sulfide or selenide with moments into a metal, as r²SCAN did GaV₄S₈ in our tests, though most such metals had no gap in HSE06 either.", "r²SCAN can give a metal moments that are too large, or that the real one lacks, and can choose the wrong order.", "r²SCAN's large moments on V made several metals' volumes over 5% too large in our tests."], "caution": "Some of these results are doubtful; see the notes after them.", "structure": {"cell": {"a": 3.968, "c": 7.579}, "sites": [["Cs", "1a", 0, 0, 0], ["V", "2e", 0, 0.5, 0.5], ["O", "1b", 0, 0, 0.5], ["S", "2h", 0.5, 0.5, 0.2911]], "relaxed_in": "r²SCAN", "starting_structure": "a calculated one from the Materials Project"}, "values": {"plasma_frequency_eV": 1.76, "rms_fermi_velocity_1e5_m_per_s": 3.25, "resistivity_times_mean_free_path_1e-16_ohm_m2": 54.2, "lowest_plasma_frequency_eV": 0.02, "highest_plasma_frequency_eV": 2.15, "resistivity_times_mean_free_path_along_best_axis_1e-16_ohm_m2": 36.1, "resistivity_times_mean_free_path_along_worst_axis_1e-16_ohm_m2": null}, "ground_state": {"method": "r²SCAN", "program": "dft", "energy_above_hull_meV_per_atom": 0, "magnetic_order": "antiferromagnetic"}, "notes_on_the_results": {"notes": ["The plasma frequency is 2.15 eV in the ab plane and 0.02 along c, with a root mean square of 1.76. On their own k-mesh, these sums have 0.22 states per eV and atom at the Fermi level.", "The resistivity times λ is 36.1 × 10⁻¹⁶ Ω m² in the ab plane and over 100000 along c, with a harmonic mean of 54.2. A product of over 999 isn't given as a value, since it is only rough, and the k-mesh's noise can make it far too low.", "A plasma frequency under 0.2 eV may be mostly the k-mesh's noise."]}, "run_times": {"this_property": ["r²SCAN single point with band energies, 7 runs (12 atoms, 392 k-points, spin-polarised): from 9 s (bands at 44 k-points) to 41 s (bands at 546 k-points) on 16 vCPUs (AMD EPYC), summing to 3.4 min.", "BoltzTraP2, band interpolation and Boltzmann transport, 4 runs (12 atoms, 8 bands): from 4 s (44 irreducible k-points) to 4 s (546 irreducible k-points) on 4 vCPUs (AMD EPYC), summing to 16 s.", "Together these used 55 vCPU-minutes."]}}